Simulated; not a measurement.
{"film": "porous organosilicate glass (SiCOH) with two methyl groups to three Si", "guest": "Hf", "method": "Plane-wave PAW DFT in our DFT code, at Γ, in fixed periodic cells with one added atom of the guest. Many starts were proposed by a learned potential, and r²SCAN found every structure here, with a cutoff of 330 eV, coarse grids and a held total spin. Energies are single points at those structures, with a free spin and the program's search for lower electronic states, in r²SCAN, r²SCAN+rVV10 and PBEsol at 570 eV, and in HSE06 and DD-PBE0 at 510 eV. (The cutoffs are smooth, and the program's warnings quote their upper ends, 10% higher.) Another method may prefer another site, spin or path than r²SCAN's. DD-PBE0 is PBE0 with 1/ε∞ of exact exchange, here 0.54. A full shell with a wide gap was tested for a magnetic state only in r²SCAN. There is no spin–orbit coupling, and no thermal or zero-point term. A cell's highest filled and lowest empty Kohn–Sham levels are given where they lie at the guest, shifted for its images, which can put them outside the gap.", "cells": "The film is modelled by 5 periodic cells, with no surface, which were chosen from 12 for a low energy and a wide gap. Each was built from chosen groups, with no dangling bond, by Wooten, Winer and Weaire's bond switching on our own rough springs, at a chosen 1.12 g/cm³ and around a pore about 1 nm wide, so its chemistry is assumed, and a deposited film has more defects. The learned potential PET-MAD-S 1.6 then relaxed each, with or without a brief anneal, and kept whichever of 50 or more local disturbances lowered it, and r²SCAN+rVV10 relaxed it to zero stress. This record uses 3 of them.", "check_against_measurements": "We found no measured energy of solution or charge level to check these against. Ten ions' bonds in silica, two silicate glasses and As₂Se₃ were a mean of 3.7% from those in X-ray absorption, and mostly too long, which missed our mark of 3%. The measured ions have compensating charges nearby, which these lack, and six are in a glass of another composition.", "known_errors": "Cells scatter by a median 0.14 eV, and in 10 trials another seed's first search moved the stablest energy by a mean of 0.15 eV (each about 6% of a typical one), and at worst by 0.65 eV. In cells four times as large, 9 energies at charge +1 moved by a mean of 0.02 eV (about 1%), 16 at +2 by 0.10 eV (2%), and 10 at higher charges by 0.25 eV (5%), and at worst by 0.53 eV. About a tenth of charged sites have a potential that is centred away from the guest, and can be further off. VASP's r²SCAN, at the same structures, differed from 21 energies of solution by a mean of 0.04 eV (1.5%). A search twice as hard found a site over 0.1 eV lower for 16 of 81 charges, and ended that much higher for 3. Real films have rarer and deeper sites, and other defects, than a few small cells do, and their density may differ.", "film_alone": {"atoms_in_a_cell": {"Si": 27, "C": 18, "O": 45, "H": 54}, "density_g_per_cm3": 1.29, "r²SCAN_permittivity_at_Γ_as_a_median_of_three_cells": {"static": 2.59, "optical": 1.85}, "gap_at_Γ_eV": {"r²SCAN": 6.39, "r²SCAN+rVV10": 6.26, "PBEsol": 5.65, "HSE06": 7.02, "DD-PBE0": 10.24}}, "definitions": "An energy of solution is that of moving one atom from its own crystal (hcp Hf, relaxed in each semilocal method on a dense mesh), or from the vacuum, to the lowest site found in a cell. Any electrons go to or from the middle of that method's gap. A real contact sets another Fermi level, and each eV higher adds the charge × 1 eV, so a negative energy needn't mean that the metal dissolves. A charge is the whole cell's, and needn't be the guest's oxidation state. Its images are corrected by Kumagai and Oba's scheme. Charges from 0 to +2 were tried. A learned potential relaxed over 100 starts in a cell, in its voids and its bonds, and at each charge r²SCAN relaxed the lowest few and some others. The guest replaces no atom, so a slow reaction with the film could end lower. A charge has values only if r²SCAN leaves no loose electron, hole or spin in the film in at least half of the cells, though the film's own bonds may take up or give a pair of electrons. A level under 0 or over the gap lies in a band. Two of the film's atoms count as bonded up to 0.33 Å over their covalent radii's sum, unless both are Si, Ge, B or P and they share two or more N, O or C neighbours. A bond is listed as broken or made only if their distance also changes by over 0.5 Å, and a metal's contacts with metals, Si or Ge aren't listed.", "stablest_charge_at_mid-gap": {"r²SCAN": "0", "r²SCAN+rVV10": "0", "PBEsol": "0", "HSE06": "0", "DD-PBE0": "+2"}, "its_mean_energy_of_solution_eV": {"from_its_crystal": {"r²SCAN": 0.84, "r²SCAN+rVV10": 0.9, "PBEsol": 0.99}, "from_the_free_atom": {"r²SCAN": -5.52, "r²SCAN+rVV10": -5.79, "PBEsol": -6.07, "HSE06": -5.15, "DD-PBE0": -5.03}}, "references'_moments_μB": {"the_free_atom": 2.0}, "mean_charge_levels_over_the_valence_edge_eV": {"r²SCAN": {"+2/0": 2.28}, "r²SCAN+rVV10": {"+2/0": 2.31}, "PBEsol": {"+2/0": 1.95}, "HSE06": {"+2/0": 2.97}, "DD-PBE0": {"+2/0": 5.23}}, "methods_agree_on": {"the_stablest_charge": false, "the_sign_from_its_crystal": true, "the_sign_from_the_free_atom": true}, "by_charge": {"0": {"mean_from_its_crystal_eV": {"r²SCAN": 0.84, "r²SCAN+rVV10": 0.9, "PBEsol": 0.99}, "mean_from_the_free_atom_eV": {"r²SCAN": -5.52, "r²SCAN+rVV10": -5.79, "PBEsol": -6.07, "HSE06": -5.15, "DD-PBE0": -4.8}, "r²SCAN_lowest_sites": {"cell 1": {"from_its_crystal_eV": 0.99, "film's_bonds_changed": {"broken": {"Si–O": 3, "C–H": 1}, "made": {"Si–Si": 1, "Si–H": 1}}, "neighbours_Å": "O 1.93, O 1.95, O 1.97, C 2.21, H 2.31", "guest's_Bader_charge_e": 2.55, "cell's_moment_μB": 0, "lowest_empty_level": {"over_the_film's_valence_edge_eV": 6.28, "share_on_the_guest": 0.47}, "atoms_within_3.6_Å_of_the_guest_xyz": "O 1.15 1.46 0.52; O -1.75 0.70 0.47; O 0.99 -1.41 0.94; C -0.09 -0.04 -2.21; H -1.38 -1.82 0.32; H -0.49 -1.03 -2.45; H 0.90 0.02 -2.68; Si 1.87 1.70 1.96; Si -2.85 1.54 -0.40; Si 1.93 -1.34 2.27; O 2.08 0.24 2.68; Si -1.17 1.26 -2.95; O -2.17 1.94 -1.84"}, "cell 2": {"from_its_crystal_eV": 0.72, "film's_bonds_changed": {"broken": {"Si–O": 3, "C–H": 2}, "made": {"Si–C": 1, "Si–H": 1, "C–H": 1}}, "neighbours_Å": "O 1.91, O 1.94, O 1.95, Si 2.69", "guest's_Bader_charge_e": 2.36, "cell's_moment_μB": 0, "highest_filled_level": {"over_the_film's_valence_edge_eV": 1.79, "share_on_the_guest": 0.27}, "lowest_empty_level": {"over_the_film's_valence_edge_eV": 5.9, "share_on_the_guest": 0.47}, "atoms_within_3.6_Å_of_the_guest_xyz": "O 0.92 -0.71 1.52; O 0.09 -1.29 -1.44; O -1.70 0.93 0.17; Si 1.37 1.68 -1.60; Si 0.53 -0.91 -2.98; Si -2.02 2.16 1.19; O -0.57 2.57 1.84; C 0.43 0.94 -3.10; H -0.61 1.26 -3.05; Si 1.67 -0.94 2.92"}, "cell 3": {"from_its_crystal_eV": 0.82, "film's_bonds_changed": {"broken": {"Si–O": 3, "C–H": 1}, "made": {"Si–C": 1, "Si–H": 1}}, "neighbours_Å": "O 1.93, O 1.94, O 1.95, O 2.24", "guest's_Bader_charge_e": 2.52, "cell's_moment_μB": 0, "highest_filled_level": {"over_the_film's_valence_edge_eV": 1.88, "share_on_the_guest": 0.16}, "lowest_empty_level": {"over_the_film's_valence_edge_eV": 5.8, "share_on_the_guest": 0.33}, "atoms_within_3.6_Å_of_the_guest_xyz": "O -0.60 1.44 1.14; O 0.52 0.78 -1.70; O -1.66 -1.03 -0.06; O 1.47 -1.66 -0.32; Si 2.31 -0.87 1.05; H -0.16 -1.96 2.29; Si -3.14 -0.36 -0.13; O -2.95 1.04 -0.95; Si 1.72 0.49 -2.76; Si -0.35 2.64 2.17; Si 1.92 -2.30 -1.78"}}}, "+1": {"mean_from_its_crystal_eV": {"r²SCAN": 2.14, "r²SCAN+rVV10": 2.08, "PBEsol": 2.33}, "mean_from_the_free_atom_eV": {"r²SCAN": -4.22, "r²SCAN+rVV10": -4.61, "PBEsol": -4.73, "HSE06": -4.17, "DD-PBE0": -4.47}, "r²SCAN_lowest_sites": {"cell 1": {"from_its_crystal_eV": 2.18, "charge_correction_in_that_eV": 0.53, "film's_bonds_changed": {"broken": {"C–H": 1}}, "neighbours_Å": "H 1.84, C 2.19, O 2.27, O 2.31, O 2.37, O 2.60", "guest's_Bader_charge_e": 1.98, "cell's_moment_μB": 1.0, "guest's_Hirshfeld_moment_μB": 0.74, "highest_filled_level": {"over_the_film's_valence_edge_eV": 3.14, "share_on_the_guest": 0.61}, "lowest_empty_level": {"over_the_film's_valence_edge_eV": 4.9, "share_on_the_guest": 0.6}, "atoms_within_3.6_Å_of_the_guest_xyz": "H -0.92 -0.67 1.45; C 0.18 2.11 0.56; O -1.31 -0.21 -1.84; O 1.66 -0.94 1.29; O 1.29 -1.72 -1.00; H -0.68 2.14 1.25; O 0.92 0.74 -2.31; H 1.09 2.13 1.18; Si 2.55 -1.68 0.09; Si -0.22 -0.10 -3.11; Si -2.96 0.16 -1.64; H -3.31 -0.89 0.55; Si 1.51 -1.36 2.89; O -2.97 1.67 -1.12"}, "cell 2": {"from_its_crystal_eV": 2.04, "charge_correction_in_that_eV": 0.53, "film's_bonds_changed": {"broken": {"Si–O": 2}}, "neighbours_Å": "O 1.89, O 1.95, O 2.21, O 2.29, Si 2.62, O 2.63", "guest's_Bader_charge_e": 2.4, "cell's_moment_μB": 1.0, "guest's_Hirshfeld_moment_μB": 0.18, "highest_filled_level": {"over_the_film's_valence_edge_eV": 1.46, "share_on_the_guest": 0.17}, "lowest_empty_level": {"over_the_film's_valence_edge_eV": 3.33, "share_on_the_guest": 0.22}, "atoms_within_3.6_Å_of_the_guest_xyz": "O -0.45 -1.72 0.63; O 1.32 -0.38 -1.39; O 0.42 1.00 1.92; O -1.64 1.43 0.71; Si -2.36 0.82 -0.80; O 1.43 2.04 -0.82; Si 2.29 0.88 -1.68; Si -0.99 1.92 2.12; O 2.83 0.24 1.52; Si 1.94 0.95 2.67; H 0.63 -2.31 -2.48; Si -0.59 -3.31 1.02"}, "cell 3": {"from_its_crystal_eV": 2.2, "charge_correction_in_that_eV": 0.55, "film's_bonds_changed": {"broken": {"Si–O": 3, "C–H": 1}, "made": {"Si–C": 1, "Si–H": 1}}, "neighbours_Å": "O 1.90, O 1.91, O 1.92, O 2.15", "guest's_Bader_charge_e": 2.65, "cell's_moment_μB": 1.0, "guest's_Hirshfeld_moment_μB": 0.06, "highest_filled_level": {"over_the_film's_valence_edge_eV": 0.25, "share_on_the_guest": 0.02}, "lowest_empty_level": {"over_the_film's_valence_edge_eV": 2.53, "share_on_the_guest": 0.07}, "atoms_within_3.6_Å_of_the_guest_xyz": "O -0.23 1.16 1.49; O -1.69 -0.86 -0.22; O 0.53 0.94 -1.59; O 1.71 -1.31 -0.04; H -0.09 -1.67 2.54; Si 2.88 -0.74 1.12; Si -3.18 -0.16 -0.07; Si 1.81 0.72 -2.60; O -2.95 1.31 -0.73; Si 2.07 -2.07 -1.56; O 2.04 -0.92 -2.67; Si -0.28 2.52 2.39"}}}, "+2": {"mean_from_its_crystal_eV": {"r²SCAN": 2.67, "r²SCAN+rVV10": 2.54, "PBEsol": 2.74}, "mean_from_the_free_atom_eV": {"r²SCAN": -3.69, "r²SCAN+rVV10": -4.15, "PBEsol": -4.33, "HSE06": -4.06, "DD-PBE0": -5.03}, "r²SCAN_lowest_sites": {"cell 1": {"from_its_crystal_eV": 2.5, "charge_correction_in_that_eV": 2.08, "film's_bonds_changed": {"broken": {"C–H": 1}}, "neighbours_Å": "H 1.81, O 2.14, C 2.15, O 2.24, O 2.30, O 2.32, O 2.84", "guest's_Bader_charge_e": 2.48, "cell's_moment_μB": 0, "lowest_empty_level": {"over_the_film's_valence_edge_eV": 2.45, "share_on_the_guest": 0.59}, "atoms_within_3.6_Å_of_the_guest_xyz": "H -1.43 -0.56 0.95; O 1.28 -1.05 1.36; C 0.06 2.02 0.76; O -1.54 -0.36 -1.58; O 0.50 0.73 -2.12; O 1.26 -1.70 -0.94; H -0.83 1.99 1.41; H 0.93 2.16 1.41; O 2.51 1.11 -0.73; Si -0.59 -0.20 -2.96; Si 2.34 -1.91 0.31; Si 1.76 1.82 -1.99; Si -0.09 3.40 -0.45; Si -3.23 -0.13 -1.35; Si 0.64 -2.73 -2.14; Si 1.16 -1.44 3.01"}, "cell 2": {"from_its_crystal_eV": 2.67, "charge_correction_in_that_eV": 2.02, "film's_bonds_changed": {"broken": {"C–H": 1}}, "neighbours_Å": "H 1.81, O 2.17, C 2.19, O 2.19, O 2.21, O 2.24", "guest's_Bader_charge_e": 2.47, "cell's_moment_μB": 0, "lowest_empty_level": {"over_the_film's_valence_edge_eV": 2.28, "share_on_the_guest": 0.6}, "atoms_within_3.6_Å_of_the_guest_xyz": "H 1.36 -0.87 -0.82; O 0.12 -1.29 1.74; C -1.14 0.13 -1.86; O -1.36 -1.72 -0.06; O -0.50 2.02 0.73; O 1.77 1.34 0.31; H -0.44 -0.13 -2.66; H -1.64 1.06 -2.13; Si -2.26 -1.27 -1.45; Si -1.04 -2.46 1.38; Si 0.99 2.81 0.51; O -2.92 1.10 0.59; O 2.57 -0.50 1.91; Si 3.21 0.61 0.92; Si 1.46 -1.23 2.81; Si -2.15 2.48 0.96"}, "cell 3": {"from_its_crystal_eV": 2.85, "charge_correction_in_that_eV": 2.0, "film's_bonds_changed": {"broken": {"C–H": 1}}, "neighbours_Å": "H 1.80, O 2.18, C 2.20, O 2.23, O 2.28, O 2.28", "guest's_Bader_charge_e": 2.45, "cell's_moment_μB": 0, "lowest_empty_level": {"over_the_film's_valence_edge_eV": 2.07, "share_on_the_guest": 0.63}, "atoms_within_3.6_Å_of_the_guest_xyz": "H -0.16 1.67 -0.66; O -1.51 -0.93 1.27; C 2.10 -0.22 0.62; O 1.19 -1.01 -1.59; O -0.34 1.04 2.00; O -1.18 -0.89 -1.74; H 2.53 0.71 0.21; H 2.35 -0.32 1.67; Si 2.37 -1.63 -0.50; Si -1.49 0.03 2.66; Si 0.07 -1.57 -2.69; O 1.66 -2.93 0.15; Si -2.68 -2.16 0.92"}}}}, "doubts": ["The cells are too small for a higher charge, which may be stabler.", "Some of these results are doubtful; see the notes after them."], "notes_on_the_results": {"doubts": ["No lower charge than the stablest was tried."]}, "run_times": ["the guest's starting places, by geometry alone, 3 runs: 12 to 17 s each on 4 vCPUs (AMD EPYC 9755).", "relaxations with a learned potential, and not DFT, 18 runs (145 atoms): 9 to 42 s each on one shared H100.", "relaxations at each charge, in r²SCAN at the searches' cutoff, in our DFT code, 3 runs (145 atoms): 163 to 186 s each on one H100.", "single points in r²SCAN, then r²SCAN+rVV10, then PBEsol, with the search for lower states, in our DFT code, 12 runs (144 to 145 atoms): 53 to 337 s each on 8 vCPUs (AMD EPYC, AMD EPYC 9755).", "single points in HSE06, then DD-PBE0, with the search for lower states, in our DFT code, 3 runs (144 atoms): 16 to 21 s each on one H200.", "relaxations at each charge, in r²SCAN at the searches' cutoff, in our DFT code, 3 runs (145 atoms): 811 to 947 s each on 4 vCPUs (AMD EPYC 9755).", "single points in HSE06, then DD-PBE0, with the search for lower states, in our DFT code, 9 runs (145 atoms): 28 to 50 s each on one H100.", "relaxations of the film with the guest taken out, in r²SCAN at the searches' cutoff, in our DFT code, 3 runs (144 atoms): 685 to 980 s each on 4 vCPUs (AMD EPYC 9755).", "single points in r²SCAN, with the search for lower states, in our DFT code, 3 runs (144 atoms): 155 to 191 s each on 8 vCPUs (AMD EPYC 9755).", "the free atom in r²SCAN, in our DFT code (1 atoms): 132 s on 8 vCPUs (AMD EPYC).", "the free atom in r²SCAN+rVV10, in our DFT code (1 atoms): 177 s on 8 vCPUs (AMD EPYC).", "the free atom in PBEsol, in our DFT code (1 atoms): 54 s on 8 vCPUs (AMD EPYC).", "the free atom in HSE06, in our DFT code (1 atoms): 108 s on 8 vCPUs (AMD EPYC).", "the free atom in DD-PBE0, in our DFT code (1 atoms): 330 s on 8 vCPUs (AMD EPYC 9755).", "the guest's own crystal, relaxed in r²SCAN, in our DFT code (2 atoms): 23 s on 8 vCPUs (AMD EPYC).", "the guest's own crystal, relaxed in r²SCAN+rVV10, in our DFT code (2 atoms): 26 s on 8 vCPUs (AMD EPYC).", "the guest's own crystal, relaxed in PBEsol, in our DFT code (2 atoms): 13 s on 8 vCPUs (AMD EPYC)."]}